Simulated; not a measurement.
{"formula": "NaSnP", "space_group": "P6_3mc", "property": "electronic permittivity and Born charges", "method": {"name": "HSE06 perturbation theory, with the ions held, on the structure from r²SCAN+rVV10", "program": "dft", "known_error": "In our tests of HSE06 on 19 crystals without moments, the electronic permittivity was typically 2% from the measured one, and at worst 35% too low."}, "notes": ["The indices and the reflectance, at normal incidence, hold well below the gap and above the vibrations, and the polarisability is by Clausius and Mossotti's relation. A single permittivity is a mean over directions, and the single index and the reflectance follow from the mean electronic permittivity. The principal indices are listed lowest first, and the birefringence is their spread.", "Tensors have x along a and y in the plane of a and b, and a Born tensor is that of the atom at its site's listed position, with a row for each direction of the field.", "The structure's stability wasn't tested in HSE06.", "The values leave out spin–orbit coupling."], "caution": "Some of these results are doubtful; see the notes after them.", "values": {"electronic_permittivity": 8.97, "refractive_index": 2.99, "principal_refractive_indices": [2.579, 3.182, 3.182], "birefringence": 0.603, "reflectance_below_the_gap": 0.249, "electronic_polarisability_Å3_per_formula_unit": 13.1, "electronic_permittivity_tensor": [[10.1, 0, 0], [0, 10.1, 0], [0, 0, 6.65]], "born_charges_e": [{"site": "Na", "mean": 1.31, "tensor": [[1.09, 0, 0], [0, 1.09, 0], [0, 0, 1.73]]}, {"site": "Sn", "mean": 1.24, "tensor": [[1.88, 0, 0], [0, 1.88, 0], [0, 0, -0.04]]}, {"site": "P", "mean": -2.54, "tensor": [[-2.97, 0, 0], [0, -2.97, 0], [0, 0, -1.69]]}]}, "structure": {"cell": {"a": 3.887, "c": 11.529}, "sites": [["Na", "2b", "1/3", "2/3", 0], ["Sn", "2a", 0, 0, 0.2215], ["P", "2b", "1/3", "2/3", 0.3353]], "relaxed_in": "r²SCAN+rVV10", "starting_structure": "a calculated one from the Materials Project"}, "ground_state": {"method": "r²SCAN+rVV10", "program": "dft", "energy_above_hull_meV_per_atom": 0, "magnetic_order": "none"}, "notes_on_the_results": {"notes": ["Where the gap without exact exchange is narrow or closed, as it is here, HSE06's electronic permittivity can be far off.", "The remaining notes are on the crystal's structure and ground state.", "At its size, the gap in r²SCAN+rVV10 is typically 20 to 40% too narrow, by our tests, and can be under half the real one."]}, "run_times": {"this_property": ["HSE06 single point (6 atoms, 50 k-points): 11 s on 16 vCPUs (Intel Xeon).", "HSE06 DFPT permittivity and Born charges with their ground state (6 atoms, 50 k-points, 400-point k-mesh for the field's response in a reduced basis, 1,536-point k-mesh for the sum of the electric susceptibility, 9-point k-mesh for the exact exchange in that response): 5.9 min on 32 vCPUs (Intel Xeon).", "Together these used 3.2 vCPU-hours."]}}